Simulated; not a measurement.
{"formula": "Sc3Pt2Ga4", "space_group": "C2/m", "property": "relaxed structure and formation energy", "method": {"name": "r²SCAN", "program": "dft", "known_error": "On alloys and other crystals with few anions or none in our tests, it missed measured formation enthalpies by 0.05 eV per atom and volumes by 1.5% on average. Its competing phases and elements may have used any of our builds. Put on one zero, their energies agreed within 0.13 meV per atom in nine of ten, but about one magnetic run in fifty ended in another state."}, "notes": ["A learned potential took the relaxation's first steps, and DFT finished it. No distortion of lower symmetry was looked for, except any that an order of spins or orbitals brings, so the crystal may be unstable against one.", "The values with spin–orbit coupling rest on a further run, with no atom moved. All the others leave it out.", "The hull is built from a list of measured and predicted phases of these elements, in the same method. Most of those were relaxed by a learned potential and then loosely by DFT, which in a few left the potential's cell as it was.", "In our tests the cohesive energies of 22 transition metals missed by 0.4 eV per atom on average, and a compound carries its elements' errors in proportion.", "The states at the Fermi level are averaged over about 0.1 eV.", "A label such as Sc1 counts that element's sites, in the structure's order.", "The formation energy is relative to hcp Sc (ferromagnetic in r²SCAN, unlike the real metal; the moments lower that metal by about 40 meV per Sc atom), fcc Pt and α-Ga.", "Our list of phases has no other structure of this formula, so none was compared."], "values": {"formation_energy_eV_per_atom": -0.994, "energy_above_hull_meV_per_atom": 17, "cohesive_energy_eV_per_atom": 4.86, "band_gap_eV": 0.0, "states_at_fermi_level_per_eV_per_atom": 0.29, "unenhanced_sommerfeld_coefficient_mJ_per_K2_per_mol_of_atoms": 0.67, "density_g_per_cm3": 8.61, "volume_Å3_per_atom": 17.22, "magnetic_order": "none", "formation_energy_with_spin_orbit_eV_per_atom": -0.99, "band_gap_with_spin_orbit_eV": 0.0, "states_at_fermi_level_with_spin_orbit_per_eV_per_atom": 0.29, "dimensions_of_bonding": 3, "is_polar": false, "nearest_neighbours_Å": {"Pt–Ga": 2.54, "Sc–Ga": 2.78}, "neighbours": {"Sc1": "8 Ga (4 at 2.80, 2 at 3.12 and 2 at 3.18 Å), 4 Pt at 2.97 Å and 2 Sc at 3.14 Å", "Sc2": "8 Ga at 2.78 to 3.14 Å, 4 Pt (1 at 2.88, 2 at 2.99 and 1 at 3.07 Å) and 2 Sc at 3.11 and 3.14 Å", "Pt": "5 Ga at 2.54 to 2.81 Å and 6 Sc at 2.88 to 3.07 Å", "Ga1": "3 Pt (2 at 2.55 and 1 at 2.81 Å), 1 Ga at 2.62 Å and 6 Sc at 2.84 to 3.18 Å", "Ga2": "2 Pt at 2.54 and 2.79 Å, 2 Ga at 2.60 Å and 6 Sc at 2.78 to 3.14 Å"}, "lowest_mixture_of_other_formulas": [{"formula": "Sc3PtGa5", "space_group": "P-62m", "share_of_atoms": 0.5, "formation_energy_eV_per_atom": -0.868, "structure_is_by_analogy": true}, {"formula": "ScPtGa", "space_group": "Pnma", "share_of_atoms": 0.5, "formation_energy_eV_per_atom": -1.152, "structure_is_from": "the Materials Project"}], "energy_above_that_mixture_meV_per_atom": 17}, "structure": {"cell": {"a": 9.726, "b": 4.364, "c": 8.248, "beta": 117.67}, "sites": [["Sc", "2a", 0, 0, 0], ["Sc", "4i", 0.3375, 0, 0.3286], ["Pt", "4i", 0.3897, 0, 0.7249], ["Ga", "4i", 0.0914, 0, 0.4235], ["Ga", "4i", 0.3124, 0, 0.9792]], "relaxed_in": "r²SCAN", "before_relaxation": {"source": "a calculated one from the Open Quantum Materials Database", "space_group": "C2/m", "cell": {"a": 9.773, "b": 4.406, "c": 8.28, "beta": 117.81}, "sites": [["Sc", "2a", 0, 0, 0], ["Sc", "4i", 0.337, 0, 0.3291], ["Pt", "4i", 0.3904, 0, 0.7246], ["Ga", "4i", 0.0888, 0, 0.4206], ["Ga", "4i", 0.3104, 0, 0.977]]}}, "notes_on_the_results": {"notes": ["The relaxed crystal is itself among the listed phases, one from OQMD.", "No lower state came from starting with parallel spins."]}, "run_times": {"relaxation_and_ground_state": ["The learned potential PET-MAD, first guess at the structure, which DFT may not use (9 atoms): 14 s on 4 vCPUs (AMD EPYC).", "r²SCAN single point, 2 runs (9 atoms): 11 s (240 k-points, light settings) and 18 s (72 k-points, spin-polarised) on 4 vCPUs (AMD EPYC).", "r²SCAN single point, 3 runs (9 atoms): from 8 s (240 k-points, spin-polarised, light settings) to 10 s (576 k-points) on 16 vCPUs (AMD EPYC), summing to 28 s.", "r²SCAN relaxation (9 atoms, 240 k-points, 6 steps): 14 s on 16 vCPUs (AMD EPYC).", "r²SCAN single point with band energies (9 atoms, 288 k-points, bands at 414 k-points): 15 s on 16 vCPUs (AMD EPYC).", "r²SCAN single point with density of states (9 atoms, 144 k-points, 1,152-point k-mesh for the density of states): 10 s on 16 vCPUs (AMD EPYC).", "r²SCAN+SOC single point with density of states (9 atoms, 144 k-points, 1,152-point k-mesh for the density of states): 38 s on 16 vCPUs (AMD EPYC).", "Together these used 31 vCPU-minutes."]}}